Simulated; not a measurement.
{"step": "C–H → bare C + H in a nearby bond, in a cell of charge −1", "site": "a dangling bond on C, backed by three Si", "place": "0.8 Å into the 4H-SiC from interface 2, the C face, (000-1), of 4H-SiC under SiO₂", "stack": "SiO₂ on the polar faces of 4H-SiC", "series": ["H that leaves one passivated site, to end in a nearby bond (at H187, a dangling bond on C, backed by three Si) in a stack of SiO₂ on the polar faces of 4H-SiC, by the charge", "the step X–H → bare X + H in a nearby bond, in a cell of charge −1 (X is the site's own atom), at the dangling bonds in a stack of SiO₂ on the polar faces of 4H-SiC"], "model": "The clean cell has 282 atoms and is 11.1 × 11.1 Å in the plane. It repeats 15 Å of 4H-SiC and 11 Å of amorphous SiO₂, with no vacuum. In the plane the 4H-SiC has r²SCAN's lattice constant (a = 3.078 Å). The film is one small, fully bonded network of about 2.2 g/cm³, which stands in for the glass. Interface 1 has 11 Si–O bonds to the film, with one C adatom on three Si. Interface 2 has eight C–Si and three C–O bonds to the film. The cell is one of 48 networks that were annealed by switching bonds under a model of springs, with eight H atoms on chosen sorts of site. The learned potential PET-MAD relaxed the lowest, and r²SCAN chose among eight for a low energy, a clean gap, a small field in the channel and a usual density. The cell was aged until 47 anneals and pushes with PET-MAD proposed nothing that r²SCAN put 0.01 eV lower. r²SCAN then relaxed its atoms and its period. A real interface has many local structures, and this is only one.", "method": "Plane-wave PAW DFT in our DFT code, with waves that fade out about a cutoff of 510 eV and end at 561, the one k-point (¼, ¼, ¼) and 0.01 eV of Gaussian smearing. A model of springs sketched routes for this step, with its possible partners and the sides from which they meet. A learned potential followed those, and proposed 4 routes. The meta-GGA r²SCAN took a single point at each one's top, and relaxed the ends of each, with all atoms free in a fixed lattice. It ran a climbing-image nudged elastic band of five inner images on 1 of them. That path dipped under an end, so it was run again from the dip. The values in the screened hybrid HSE06 and the double range-separated hybrid HISS are single points on r²SCAN's structures. A charge's periodic images are removed by this study's own solution of Komsa and Pasquarello's model for layered dielectrics. A band edge is the bulk's in the same functional, lined up by the potential in its layer. Every functional's start, top and end were solved with a search for lower electronic states. This is one step at one site of one model, and another mechanism can be lower. The energies have no vibrations, tunnelling or temperature.", "known_errors": "Against 10 measured activation energies of H₂'s reaction with dangling bonds and of the H's loss, with zero-point terms, HSE06 was 0.35 eV off on average (16% of their size). That missed our marks, but beat predicting no change between like cases. The others' mean misses were: HISS 0.36 eV (17%), r²SCAN 0.39 eV (18%). At the Si and Ge of a channel, its barriers counted from H₂ in the gas were on average 0.33 eV too low (21%), and its energies to free an H atom 0.48 eV too high (18%). Some of the measured barriers count from H₂ dissolved in the oxide, which could move that first error by 0.1 eV (6%) either way. Those are all in Si, SiGe, SiC or SiO₂, and no other material's, passivant's or step's energy was checked. This stack's HSE06 barrier for holes from 4H-SiC into amorphous SiO₂, at its (0001) face, is 0.64 eV (23%) under the median of 4 laboratories' measurements, which span 1.1 eV. This stack's HSE06 barrier for electrons from the valence edge of 4H-SiC into amorphous SiO₂, at its (0001) face, is 0.72 eV (12%) under one laboratory's measurement. In 162 cases drawn at random, a wider search from another seed found a top over 0.1 eV lower in r²SCAN for 11, by up to 1.05 eV (65% of its barrier). In 124 cases, VASP's r²SCAN barrier on the same structures differed by 0.01 eV on average (0.9%).", "notes": ["In r²SCAN H283 ends on C13 alone, and not midway in a bond.", "The hybrids' values are single points on r²SCAN's path.", "In r²SCAN another route's end, with the products placed otherwise, lies 0.05 eV under this one's, so the barrier from there is that much higher.", "In HSE06, HISS and r²SCAN the start has an electron in the stack's own bands, or on atoms further from the site. Its energy then may depend on this thin cell, so no barrier or reaction energy uses it.", "In HSE06, HISS and r²SCAN the top has an electron in the stack's own bands, or on atoms further from the site. Its energy then may depend on this thin cell, so no barrier or reaction energy uses it."], "conventions": "The reaction energy is the end's less the start's. Each is this route's own local minimum, with the reactants or the products side by side, and their lowest form can lie well under it. Atoms keep their numbers in the clean stack, but for added ones and the site's own H, which follow those, and z runs across the layers. Each near atom is given in one periodic image, so a bond may cross the cell's edge. An IAO charge is an atom's charge in our DFT code's intrinsic atomic orbitals. This thin cell's gap is wider than the bulk's, so it can hold a carrier on atoms that it would leave in a thick layer.", "bonds_in_r²SCAN": {"broken": ["C2–H283", "C13–Si17"], "formed": ["C13–H283"]}, "eV over the neutral passivated site alone and an electron at the conduction edge of 4H-SiC": {"end": {"HSE06": 3.76, "HISS": 3.77, "r²SCAN": 3.73}}, "paths": {"r²SCAN": {"distance_along_it_angstrom": [0.0, 0.44, 0.89, 1.41, 1.86, 2.43, 2.91], "uncorrected_energy_eV": [0.0, 0.17, 0.82, 2.61, 3.46, 3.14, 2.94], "lengths_angstrom": {"C2–H283": [1.1, 1.1, 1.12, 1.45, 1.87, 2.24, 2.4], "C13–Si17": [1.87, 1.87, 1.89, 1.92, 1.97, 2.36, 2.67], "C13–H283": [3.17, 2.84, 2.4, 1.87, 1.39, 1.12, 1.09], "Si17–H283": [2.41, 2.23, 1.98, 1.75, 1.72, 1.86, 1.89]}}}, "hydrogen's_vibrations_in_r²SCAN": {"moving_atoms_with_all_others_held": ["H283"], "harmonic_modes_per_cm": {"start": [921, 944, 2915], "top": ["1080i", 843, 1370], "end": [737, 1045, 2911]}, "zero_point_energy_to_add_eV": {"barrier": {"H": -0.159, "D": -0.113}, "reverse_barrier": {"H": -0.154, "D": -0.109}, "reaction_energy": {"H": -0.005, "D": -0.004}}}, "electrons_in_HSE06": {"gap of 4H-SiC, eV": 3.13, "start": {"iao_charges": {"H283": 0.21, "C2": -0.99, "C13": -1.13, "Si17": 1.08}, "hirshfeld_spins": {"Si19": 0.02, "Si24": 0.02, "Si46": 0.02, "Si47": 0.02}}, "top": {"iao_charges": {"H283": 0.19, "C2": -1.14, "C13": -1.06, "Si17": 1.07}, "hirshfeld_spins": {"Si25": 0.05, "H283": 0.05, "Si17": 0.04, "Si24": 0.04}}, "end": {"iao_charges": {"H283": 0.18, "C2": -1.16, "C13": -1.04, "Si17": 0.85}, "hirshfeld_spins": {"Si17": 0.24, "Si48": 0.08, "Si19": 0.06, "Si20": 0.06}, "localised orbitals over the valence edge of 4H-SiC": [{"eV": 1.12, "spin": "down", "filling": 1.0, "largest_shares": {"C2": 0.52}}, {"eV": 2.91, "spin": "up", "filling": 1.0, "largest_shares": {"Si17": 0.22, "C2": 0.07, "Si48": 0.07, "Si19": 0.05}}]}}, "ends_in_r²SCAN": {"start": [{"atom": "H283", "bonds_angstrom": {"C2": 1.098}}, {"atom": "C2", "bonds_angstrom": {"H283": 1.098, "Si17": 1.861, "Si19": 1.876, "Si16": 1.879}, "bond_angles_degrees": [106.2, 108.3, 108.7, 109.0, 112.2, 112.3]}, {"atom": "C13", "bonds_angstrom": {"Si201": 1.852, "Si17": 1.869, "Si24": 1.872, "Si25": 1.895}, "bond_angles_degrees": [92.5, 107.9, 108.7, 110.1, 110.3, 125.6]}, {"atom": "Si17", "bonds_angstrom": {"C2": 1.861, "C13": 1.869, "C32": 1.876, "C3": 1.883}, "bond_angles_degrees": [108.6, 109.3, 109.5, 109.5, 109.6, 110.2]}], "end": [{"atom": "H283", "bonds_angstrom": {"C13": 1.091}}, {"atom": "C2", "bonds_angstrom": {"Si17": 1.766, "Si16": 1.792, "Si19": 1.814}, "bond_angles_degrees": [92.4, 114.2, 114.7]}, {"atom": "C13", "bonds_angstrom": {"H283": 1.091, "Si201": 1.839, "Si24": 1.855, "Si25": 1.879}, "bond_angles_degrees": [94.0, 95.7, 113.1, 115.3, 116.8, 117.9]}, {"atom": "Si17", "bonds_angstrom": {"C2": 1.766, "C32": 1.839, "C3": 1.868}, "bond_angles_degrees": [117.1, 119.2, 123.6]}]}, "near_atoms_in_r²SCAN_angstrom": {"start": {"H283": [1.62, -0.41, -0.36], "C13": [-1.27, 0.25, 0.76], "Si17": [0.42, 0.77, 1.36], "C2": [1.7, -0.42, 0.73], "Si201": [-1.68, -0.3, -0.96], "O256": [0.53, 2.25, -0.73], "O246": [-0.71, -1.39, -1.7], "Si24": [-1.64, -1.44, 1.47], "C3": [0.79, 2.49, 0.71], "O242": [-1.63, 1.04, -1.92], "Si16": [1.27, -2.14, 1.36], "C1": [-0.43, -2.7, 0.74], "Si214": [-0.88, 2.45, -1.53], "Si25": [-2.55, 1.51, 1.36], "C32": [0.43, 0.8, 3.24], "O258": [-3.03, -1.28, -0.69], "Si19": [3.44, 0.09, 1.21], "C6": [-3.32, -1.76, 0.72], "Si46": [0.02, -0.91, 3.89], "O266": [3.24, -1.84, -1.65], "Si20": [2.57, 3.05, 1.15], "Si206": [2.55, -3.19, -1.1], "C11": [2.56, -3.33, 0.74], "C9": [-4.25, 1.09, 0.75], "Si48": [2.15, 1.32, 3.8], "C34": [3.43, 0.09, 3.14]}, "top, those over 0.1 Å from the start": {"H283": [0.0, 0.0, 0.0], "C13": [-1.2, 0.19, 0.68], "Si17": [0.52, 0.77, 1.45], "Si201": [-1.76, -0.35, -1.04], "O246": [-0.83, -1.47, -1.76]}, "end, those over 0.1 Å from the start": {"H283": [-0.43, 0.5, 0.35], "C13": [-1.45, 0.2, 0.62], "Si17": [0.97, 0.88, 1.55], "Si201": [-1.89, -0.36, -1.07], "O246": [-0.91, -1.46, -1.75], "O242": [-1.72, 1.01, -1.98], "O258": [-3.22, -1.32, -0.72]}}, "run_times": ["r²SCAN relaxation in our DFT code (282 atoms): 48 s on 16 vCPUs (AMD EPYC).", "r²SCAN single point with a search for lower states in our DFT code, 4 runs (282 atoms): 100 to 711 s each on 16 vCPUs (AMD EPYC, Intel Xeon).", "sketches of the reaction's routes from a model of springs, 2 runs: 4 to 7 s each on 2 vCPUs (AMD EPYC, Intel Xeon).", "searches for saddles and their ends with a learned potential, and not DFT, 2 runs (282 atoms): 14 to 21 s each on one shared H100.", "r²SCAN single point in our DFT code, 11 runs (282 atoms): 70 to 176 s each on 16 vCPUs (AMD EPYC, Intel Xeon).", "r²SCAN relaxation of a reaction's end in our DFT code, 26 runs (282 atoms): 58 to 539 s each on 16 vCPUs (AMD EPYC, Intel Xeon, Intel Xeon 6975P-C).", "r²SCAN elastic band in our DFT code, 5 runs (282 atoms): 1,296 to 3,653 s each on 16 vCPUs (AMD EPYC, AMD EPYC 9755, Intel Xeon, Intel Xeon 6975P-C).", "HSE06 single point with a search for lower states in our DFT code, 3 runs (282 atoms): 530 to 782 s each on 32 vCPUs (AMD EPYC, Intel Xeon).", "HSE06 single point with a search for lower states in our DFT code (282 atoms): 28 s on one H200.", "HISS single point with a search for lower states in our DFT code, 4 runs (282 atoms): 521 to 963 s each on 32 vCPUs (AMD EPYC, Intel Xeon).", "r²SCAN displacements of hydrogen in our DFT code, 3 runs (282 atoms): 254 to 603 s each on 16 vCPUs (AMD EPYC, Intel Xeon).", "search of the reaction's routes with the learned potential PET-MAD (282 atoms): 1,010 s on 16 vCPUs (AMD EPYC)."]}